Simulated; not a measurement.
{"formula": "V3Mn2Ru", "space_group": "P4/mmm", "property": "optical response and colour of a metal", "method": {"name": "r²SCAN", "program": "dft", "known_error": "In our tests on 21 metals, its reflectance near 633 nm missed the measured one by 4 percentage points in the median, but by 19 to 28 in copper, TiN and AuAl₂, and in an earlier test by 38 in VN."}, "notes": ["The spectrum is that of independent particles, without local fields or spin–orbit coupling. The free electrons' damping isn't calculated, but taken as 0.1 eV. The transitions between bands are smeared by 0.1 eV, and their lifetimes, which would smooth peaks and dips, are left out.", "A reflectance is a flat surface's at normal incidence, and the colour is that of its mirror reflection in daylight. They and ε are means over polarisations. The film is free-standing and has that mean ε, and the sunlight is AM1.5G. The sphere is far smaller than the wavelength, and a value for a range is a mean over photon energy. The dip is the lowest clear local minimum from 390 to 750 nm, and its place is only rough.", "These are the figures of the magnetic order that is given, and can change much with that order. The plasma energy and colour can be far off if the moments are false.", "The lowest plasmon is taken as the first energy at which ε₁ rises through zero with an ε₂ under 2, or under 5 if that zero is sharp. The strongest peak of energy loss can lie far higher. Over 8 eV ε₁ often grazes zero, so the plasmon can be many eV wide, and another zero could have counted. Its energy hasn't been tested against measurement.", "The remaining notes are on the crystal's structure and ground state.", "r²SCAN can give a metal moments that are too large, or that the real one lacks, and can choose the wrong order.", "r²SCAN's large moments on V made several metals' volumes over 5% too large in our tests."], "values": {"unscreened_plasma_energy_of_free_electrons_eV": 4.1, "least_unscreened_plasma_energy_over_polarisations_eV": 3.67, "polarisation_of_plasmon_and_onset": "across c", "lowest_plasmon_eV": 11.77, "interband_onset_eV": null, "reflectance_percent": {"450 nm": 51, "550 nm": 53, "633 nm": 55, "650 nm": 55}, "permittivity_at_633_nm": {"ε1": 4.3, "ε2": 25}, "dip_in_reflectance": {"wavelength_nm": 480, "reflectance_percent": 50}, "interband_ε2": {"0.5 eV": 59, "0.75 eV": 53, "1 eV": 39, "1.25 eV": 35, "1.5 eV": 27, "2 eV": 25, "3 eV": 23, "5 eV": 11}, "colour_CIELAB": {"L*": 78, "a*": 2, "b*": 2, "C*": 3}, "sunlight_absorbed_by_an_opaque_piece_percent": 42, "daylight_through_a_10_nm_film_percent": 20, "width_of_hyperbolic_range_eV": 0.0, "absorption_of_a_small_sphere_in_water_um2_per_um3": {"400 to 700 nm": 10, "700 to 1350 nm": 4.6}, "mean_interband_ε2_from_800_to_2500_nm": 42}, "structure": {"cell": {"a": 2.988, "c": 8.986}, "sites": [["V", "1a", 0, 0, 0], ["V", "2g", 0, 0, 0.3306], ["Mn", "2h", 0.5, 0.5, 0.1642], ["Ru", "1d", 0.5, 0.5, 0.5]], "relaxed_in": "r²SCAN", "starting_structure": "a calculated one from the Open Quantum Materials Database"}, "ground_state": {"method": "r²SCAN", "program": "dft", "energy_above_hull_meV_per_atom": 17, "magnetic_order": "ferrimagnetic"}, "notes_on_the_results": {"notes": ["The DFT code found the electrons' ground state again for the spectrum, with its own PAW datasets, at the structure that an earlier build had relaxed. The spectrum's ε₁ includes, at each photon energy, the part from the empty bands above those that are summed, and from the atoms' cores where their datasets allow that.", "The free electrons' plasma energy is 4.10 eV (4.3 across c and 3.7 along c). The plasmon is given for light polarised across c, where the crystal conducts best. That polarisation's ε₁ first rises through zero at 1.11 eV, but with an ε₂ of 34 that is too damped to count as a plasmon. The lowest zero that is sharp, or has little loss, is the plasmon at 11.77 eV.", "Up to 8 eV, the mean ε₂ of the transitions between bands has a local peak of 25 at 3.8 eV. For light polarised across c, the ε₂ of the transitions between bands is already over 1 at 0.3 eV, the lowest energy that is looked at, so no onset is given. A clear window, in which it stays under 1 just above the plasmon, is looked for only where the plasmon lies under 5 eV.", "The absorption of a small sphere of it in water has no strong, clear peak between 0.5 and 5 eV, but rises to 42 μm² per μm³ by 5 eV. The sphere's plasmon needs ε₁ near −3.5 and a small ε₂.", "From 1.15 eV to 1.52 eV, ε₁ is negative for one polarisation and positive for another, and that is the widest of several such stretches. But to count as hyperbolic it has to be larger in size than ε₂ in both, and no such range is 0.05 eV wide. Within that stretch it comes nearest at 1.46 eV, where ε is 2.3 + 29i across c and −2.1 + 27i along c.", "ε₁ only grazes zero at the plasmon of 11.77 eV, so a small change in ε₁ would remove that crossing. At energies just above the plasmon it stays under 0.02, and it turns negative again at 11.89 eV. Its widest positive stretch after that is from 12.39 eV to 19.14 eV."]}, "run_times": {"this_property": ["r²SCAN single point with independent-particle optics (6 atoms, 1,152 k-points, 58 empty bands, k·p interpolation between the k-points, spin-polarised): 5.9 min on 16 vCPUs (Intel Xeon)."]}}